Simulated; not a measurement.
{"formula": "C6H10O3", "space_group": "P-1", "property": "Bader charges", "method": {"name": "r²SCAN+rVV10, with Bader's analysis of the density", "program": "our DFT code", "known_error": "In our tests on over 100 crystals, our DFT code's and VASP's mean charges of an element differed by 0.01 e in the median, and by about 0.3 e at most, in perchlorates, where our DFT code's match a calculation with all the electrons."}, "notes": ["Sites are numbered by element in the order of the structure's list, and are given only where an element's atoms differ by 0.05 e or more.", "A Bader charge is not an oxidation state: in a salt it's usually smaller, and in an alloy it also counts how the atoms share the space.", "Our own script averages the atoms' charges, and gives any maximum of the density on a bond between two like atoms of a non-metal or metalloid to those atoms.", "The remaining notes are on the crystal's structure and ground state.", "In a crystal of molecules, the gap in r²SCAN+rVV10 was typically 35 to 45% narrower than by G₀W₀ in our tests."], "structure": {"cell": {"a": 6.646, "b": 6.908, "c": 7.738, "alpha": 111.48, "beta": 95.07, "gamma": 107.91}, "sites": [["C", "2i", 0.1302, 0.1919, 0.3751], ["C", "2i", 0.1372, 0.318, 0.0959], ["C", "2i", 0.1903, 0.3164, 0.5931], ["C", "2i", 0.1819, 0.3709, 0.3021], ["C", "2i", 0.268, 0.5773, 0.4489], ["C", "2i", 0.2779, 0.5583, 0.6297], ["H", "2i", -0.0291, 0.1988, 0.0274], ["H", "2i", 0.0422, 0.9146, 0.6787], ["H", "2i", 0.0486, 0.2829, 0.6551], ["H", "2i", 0.1587, 0.4666, 0.0691], ["H", "2i", 0.2221, 0.083, 0.3242], ["H", "2i", 0.2454, 0.2392, 0.0255], ["H", "2i", 0.3102, 0.2743, 0.6631], ["H", "2i", 0.3693, 0.7871, 0.3306], ["H", "2i", 0.4094, 0.7727, 0.0267], ["H", "2i", 0.4605, 0.0016, 0.7972], ["O", "2i", 0.3341, 0.7825, 0.4525], ["O", "2i", 0.3475, 0.7208, 0.7869], ["O", "2i", 0.469, 0.8372, 0.1642]], "relaxed_in": "r²SCAN+rVV10", "starting_structure": "a measured one from the Crystallography Open Database"}, "values": {"mean_charges_e": {"C": 0.24, "H": 0.23, "O": -1.25}, "charges_of_unlike_sites_e": {"C1": 0.01, "C2": -0.03, "C3": -0.04, "C4": -0.01, "C5": 0.57, "C6": 0.94, "H1": 0.04, "H2": 0.04, "H3": 0.06, "H4": 0.03, "H5": 0.05, "H6": 0.07, "H7": 0.09, "H8": 0.66, "H9": 0.64, "H10": 0.63}, "mean_basin_volumes_Å3": {"C": 8.6, "H": 5.0, "O": 16.9}}, "ground_state": {"method": "r²SCAN+rVV10", "program": "our DFT code", "energy_above_hull_meV_per_atom": 134, "magnetic_order": "none"}, "notes_on_the_results": {"notes": ["The remaining notes are on the crystal's structure and ground state.", "Its volume ends 7% smaller than in the measured structure from which it began. The calculation leaves out thermal and zero-point expansion."]}, "run_times": {"this_property": ["Our DFT code, r²SCAN+rVV10 single point with Bader charges (38 atoms, 150 k-points): 18 s on 16 vCPUs (AMD EPYC)."]}}